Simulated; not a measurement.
{"material": "amorphous Hf₀.₉Si₀.₁O₂ on InP", "family": "amorphous insulators on silicon, germanium and other cubic channels", "design": {"channel": "InP", "host": "Hf", "guest": "Si", "share": 0.1, "nitrogen": 0}, "what": "one periodic stack of amorphous Hf₀.₉Si₀.₁O₂ and InP(001), with two interfaces", "formula": "Hf42In48O106P40Si5", "method": "A stack is periodic, with two abrupt interfaces on InP(001), and has no native oxide, interlayer, hydrogen or fixed charge. Both of the channel's faces end in In. The insulator has just enough extra anions to take the electrons of the faces' cut bonds. The insulator was melted and quenched between the faces by the learned potential PET-MAD, with every mass set to 25 u, under restraints that keep the channel whole, its back bonds free of anions, the anions apart and the film unpolarised. Then r²SCAN relaxed it for up to about eight steps at one k-point, with the channel's inner planes held, and lined up the two sides by the potentials at their atoms. The insulator's edges are medians over 6 cells of the glass alone, which PET-MAD quenched and r²SCAN relaxed. They are from PBE0 with 1/ε∞ of exact exchange, in one snapshot of PET-MAD's zero-point and 300 K vibrations. The channel's edges are HSE06's at r²SCAN's lattice, with the valence edge raised as spin–orbit coupling raises r²SCAN's. The code is our DFT code, but for the channel's lattice and spin–orbit shift and the glass's ε∞, which are VASP's.", "check_against_measurements": {"summary": "This method failed its check, against internal photoemission from one group on 12 channels and photoemission from seven groups on silicon. Between channels, a change in the insulator's conduction edge over the channel's valence edge was 0.68 eV off (root mean square), where 0.5 was allowed and predicting no change gives 0.70. A change of insulator was 0.69 eV off for electrons, against 0.64, and 0.87 for holes, against 0.92. Without silica, both were about twice as far off as predicting no change. Against internal photoemission, the conduction edges of insulators other than silica lay 0.5 eV too low on silicon, on average, and 0.5 eV too high on germanium. Barriers for holes were 0.7 eV too high on average, and Al₂O₃'s and HfO₂'s on silicon 0.9 to 2.3 eV too high. Nine of the alloy channels weren't compared, SiGe among them. The channel's gap, which the barrier for electrons subtracts, is unchecked, as are the density, the permittivity and the bonds.", "properties": {}}, "caveats": ["The potential feels no long-range field, and it sets where the ions near the interface end up, and so the interface's dipole. Melting eight pairs again in r²SCAN moved their mean barriers by up to 0.7 eV, and the standard errors leave that out.", "A stack has a gap if r²SCAN gives it over 0.3 eV at its one k-point. The others are averaged in, and the mean is unsound if they are the majority.", "By our own rule, a cell is partly crystallised if its cations' strongest Bragg peak is over half a perfect crystal's. Glassy ones have 0.15 to 0.4 of it, and some lie between.", "The hybrid's gaps of these glasses can miss those of real films by about 2 eV either way. Silica's is 9.9 eV against a measured 8.9 (Afanas'ev and Stesmans, 2000)."], "this_stack": {"electron_barrier_ev": 3.059, "hole_barrier_ev": 2.09, "r2scan_gap_at_one_k_point_ev": 1.491}, "mean_of_all_stacks": {"electron_barrier_ev": 2.869, "hole_barrier_ev": 2.281, "percent_with_a_gap": 100.0}, "partly_crystallised": false, "strongest_bragg_peak_of_the_cations": 0.219, "mean_atom_of_the_channel_faces": {"bonds_to_insulator_anions": 2.25, "bonds_to_insulator_cations": 0.125, "bonds_along_the_face": 0.0, "share_with_under_four_bonds": 0.0}, "largest_force_left_ev_angstrom": 0.165, "quench_ps": 13.8, "structure_from_learned_potential": {"lattice_angstrom": [[11.81, 0.0, 0.0], [0.0, 11.81, 0.0], [0.0, 0.0, 31.346]], "sites_fractional": [["In", 0.0044, 0.9829, 0.4726], ["In", 0.2207, 0.2265, 0.4708], ["In", 0.984, 0.4822, 0.4848], ["In", 0.283, 0.7976, 0.465], ["In", 0.5178, 0.0339, 0.4907], ["In", 0.757, 0.234, 0.4725], ["In", 0.5354, 0.5177, 0.4615], ["In", 0.7576, 0.7463, 0.4625], ["P", 0.1189, 0.3797, 0.4293], ["P", 0.3837, 0.129, 0.4313], ["P", 0.1319, 0.8839, 0.4191], ["P", 0.3815, 0.633, 0.4257], ["P", 0.6434, 0.3695, 0.4217], ["P", 0.8824, 0.1136, 0.4249], ["P", 0.619, 0.8845, 0.43], ["P", 0.8893, 0.6121, 0.4247], ["In", 0.9996, 0.2494, 0.3786], ["In", 0.2603, 0.0122, 0.3766], ["In", 0.003, 0.7493, 0.3771], ["In", 0.2499, 0.5014, 0.3794], ["In", 0.5019, 0.252, 0.3787], ["In", 0.7477, 0.9975, 0.3786], ["In", 0.5069, 0.7584, 0.3775], ["In", 0.7573, 0.502, 0.3756], ["P", 0.125, 0.125, 0.3297], ["P", 0.375, 0.375, 0.3297], ["P", 0.125, 0.625, 0.3297], ["P", 0.375, 0.875, 0.3297], ["P", 0.625, 0.125, 0.3297], ["P", 0.875, 0.375, 0.3297], ["P", 0.625, 0.625, 0.3297], ["P", 0.875, 0.875, 0.3297], ["In", 0.0, 0.0, 0.2826], ["In", 0.25, 0.25, 0.2826], ["In", 0.0, 0.5, 0.2826], ["In", 0.25, 0.75, 0.2826], ["In", 0.5, 0.0, 0.2826], ["In", 0.75, 0.25, 0.2826], ["In", 0.5, 0.5, 0.2826], ["In", 0.75, 0.75, 0.2826], ["P", 0.125, 0.375, 0.2355], ["P", 0.375, 0.125, 0.2355], ["P", 0.125, 0.875, 0.2355], ["P", 0.375, 0.625, 0.2355], ["P", 0.625, 0.375, 0.2355], ["P", 0.875, 0.125, 0.2355], ["P", 0.625, 0.875, 0.2355], ["P", 0.875, 0.625, 0.2355], ["In", 0.0, 0.25, 0.1884], ["In", 0.25, 0.0, 0.1884], ["In", 0.0, 0.75, 0.1884], ["In", 0.25, 0.5, 0.1884], ["In", 0.5, 0.25, 0.1884], ["In", 0.75, 0.0, 0.1884], ["In", 0.5, 0.75, 0.1884], ["In", 0.75, 0.5, 0.1884], ["P", 0.125, 0.125, 0.1413], ["P", 0.375, 0.375, 0.1413], ["P", 0.125, 0.625, 0.1413], ["P", 0.375, 0.875, 0.1413], ["P", 0.625, 0.125, 0.1413], ["P", 0.875, 0.375, 0.1413], ["P", 0.625, 0.625, 0.1413], ["P", 0.875, 0.875, 0.1413], ["In", 0.0039, 0.9922, 0.0948], ["In", 0.2546, 0.2482, 0.0931], ["In", 0.0055, 0.496, 0.0957], ["In", 0.2453, 0.7509, 0.0915], ["In", 0.502, 0.9973, 0.0956], ["In", 0.7413, 0.2631, 0.0929], ["In", 0.5021, 0.5027, 0.0926], ["In", 0.7513, 0.7476, 0.0935], ["P", 0.1426, 0.3915, 0.0466], ["P", 0.3749, 0.1105, 0.047], ["P", 0.1008, 0.8544, 0.0419], ["P", 0.391, 0.6465, 0.0411], ["P", 0.6186, 0.3845, 0.0406], ["P", 0.8775, 0.1285, 0.0528], ["P", 0.6243, 0.8792, 0.0452], ["P", 0.8695, 0.6073, 0.0522], ["In", 0.0216, 0.2409, 0.0139], ["In", 0.2367, 0.9854, 0.0056], ["In", 0.9514, 0.7245, 0.9924], ["In", 0.2967, 0.4989, 0.9968], ["In", 0.4946, 0.2385, 0.999], ["In", 0.7386, 0.0265, 0.0063], ["In", 0.4908, 0.7935, 0.9883], ["In", 0.7358, 0.5274, 0.9922], ["O", 0.4678, 0.212, 0.9258], ["Hf", 0.8782, 0.97, 0.8955], ["O", 0.5637, 0.0568, 0.7669], ["O", 0.4775, 0.0431, 0.5619], ["O", 0.3513, 0.1084, 0.8182], ["O", 0.6131, 0.2291, 0.7176], ["Hf", 0.7336, 0.725, 0.9153], ["Hf", 0.6469, 0.5955, 0.802], ["O", 0.7708, 0.0914, 0.8697], ["O", 0.7102, 0.729, 0.6716], ["O", 0.1985, 0.9936, 0.5823], ["O", 0.28, 0.3528, 0.794], ["O", 0.9954, 0.2866, 0.6853], ["O", 0.1684, 0.7002, 0.6763], ["O", 0.8846, 0.1613, 0.7969], ["Hf", 0.1059, 0.1748, 0.9235], ["Hf", 0.8132, 0.0732, 0.6232], ["O", 0.4729, 0.4506, 0.5945], ["Hf", 0.3677, 0.9123, 0.5683], ["O", 0.7968, 0.8385, 0.8665], ["O", 0.3968, 0.1872, 0.7337], ["O", 0.5818, 0.8003, 0.9324], ["O", 0.067, 0.2796, 0.5637], ["O", 0.2078, 0.1523, 0.6407], ["Hf", 0.6649, 0.3784, 0.734], ["Hf", 0.3328, 0.3338, 0.9187], ["O", 0.6725, 0.3074, 0.8936], ["Si", 0.9963, 0.0763, 0.7924], ["Hf", 0.5689, 0.6503, 0.7013], ["O", 0.3618, 0.9852, 0.6313], ["O", 0.359, 0.4107, 0.7095], ["O", 0.1844, 0.6552, 0.8087], ["O", 0.2158, 0.83, 0.751], ["O", 0.8844, 0.3312, 0.5046], ["Hf", 0.0351, 0.6089, 0.6424], ["O", 0.3084, 0.7578, 0.5861], ["O", 0.3272, 0.8625, 0.963], ["Hf", 0.4014, 0.0909, 0.8767], ["O", 0.1629, 0.7725, 0.5114], ["O", 0.5374, 0.804, 0.7194], ["O", 0.1225, 0.1125, 0.5025], ["Hf", 0.5255, 0.0805, 0.6247], ["Hf", 0.0196, 0.697, 0.8955], ["O", 0.1523, 0.9569, 0.6708], ["O", 0.0239, 0.0462, 0.9027], ["O", 0.5023, 0.4181, 0.5132], ["O", 0.3853, 0.5794, 0.8253], ["O", 0.873, 0.187, 0.5788], ["Hf", 0.1858, 0.6596, 0.5545], ["O", 0.6592, 0.973, 0.6245], ["O", 0.429, 0.6244, 0.6606], ["O", 0.8415, 0.9001, 0.6043], ["Hf", 0.4555, 0.5679, 0.8818], ["O", 0.7791, 0.7289, 0.565], ["O", 0.7005, 0.2678, 0.8019], ["Hf", 0.381, 0.4694, 0.7716], ["Si", 0.4068, 0.4414, 0.5479], ["O", 0.1849, 0.2004, 0.7203], ["O", 0.647, 0.5631, 0.9311], ["Hf", 0.7212, 0.5688, 0.553], ["Si", 0.2279, 0.0178, 0.6333], ["O", 0.9589, 0.7461, 0.6695], ["Hf", 0.1631, 0.4049, 0.5853], ["O", 0.0016, 0.4547, 0.6064], ["O", 0.0368, 0.7093, 0.5844], ["Hf", 0.3161, 0.7254, 0.7815], ["Hf", 0.5156, 0.8499, 0.8716], ["O", 0.8469, 0.6134, 0.892], ["O", 0.1996, 0.5682, 0.6133], ["O", 0.0177, 0.4028, 0.785], ["O", 0.5435, 0.4064, 0.781], ["O", 0.7167, 0.7471, 0.784], ["O", 0.663, 0.1921, 0.6209], ["O", 0.5574, 0.1559, 0.8508], ["O", 0.3017, 0.5987, 0.7389], ["O", 0.1662, 0.7825, 0.9064], ["Hf", 0.8937, 0.3545, 0.569], ["O", 0.6517, 0.1325, 0.505], ["Hf", 0.9746, 0.4264, 0.7175], ["O", 0.3518, 0.3363, 0.9832], ["O", 0.9419, 0.8059, 0.7456], ["O", 0.8767, 0.5259, 0.5385], ["O", 0.0578, 0.5374, 0.8709], ["O", 0.7724, 0.7072, 0.977], ["Hf", 0.5905, 0.8821, 0.7721], ["O", 0.1056, 0.1456, 0.8095], ["O", 0.123, 0.5119, 0.5315], ["O", 0.6401, 0.155, 0.9791], ["Hf", 0.6871, 0.8058, 0.6137], ["O", 0.5147, 0.8158, 0.5911], ["O", 0.3537, 0.5097, 0.9309], ["O", 0.5323, 0.0031, 0.9076], ["O", 0.7711, 0.0094, 0.9423], ["O", 0.9567, 0.9701, 0.8242], ["O", 0.656, 0.6159, 0.4971], ["O", 0.4495, 0.8209, 0.8063], ["O", 0.4208, 0.3834, 0.8673], ["O", 0.3875, 0.7264, 0.8984], ["Hf", 0.9264, 0.8217, 0.5572], ["O", 0.8401, 0.4421, 0.9486], ["O", 0.9047, 0.3682, 0.8718], ["O", 0.5097, 0.6133, 0.7609], ["Hf", 0.8716, 0.3356, 0.808], ["Hf", 0.2698, 0.5402, 0.6772], ["Hf", 0.0286, 0.1257, 0.6863], ["Hf", 0.592, 0.3491, 0.6246], ["O", 0.8574, 0.098, 0.6809], ["O", 0.9765, 0.98, 0.5393], ["Hf", 0.0448, 0.5744, 0.8075], ["O", 0.3621, 0.5764, 0.5464], ["O", 0.9489, 0.5885, 0.7537], ["O", 0.3411, 0.9248, 0.8818], ["O", 0.7794, 0.4857, 0.8186], ["O", 0.8897, 0.8256, 0.4946], ["Hf", 0.8647, 0.8357, 0.8021], ["O", 0.5966, 0.6964, 0.8589], ["Hf", 0.2504, 0.1945, 0.7803], ["O", 0.02, 0.0352, 0.7435], ["O", 0.617, 0.6308, 0.6007], ["O", 0.7583, 0.9582, 0.7754], ["O", 0.454, 0.2397, 0.6402], ["Hf", 0.7052, 0.0925, 0.8103], ["Si", 0.5212, 0.13, 0.7257], ["O", 0.8275, 0.3618, 0.7431], ["Hf", 0.7546, 0.4644, 0.8911], ["O", 0.3001, 0.3565, 0.5471], ["O", 0.984, 0.2725, 0.9504], ["O", 0.2499, 0.3817, 0.641], ["O", 0.6138, 0.4387, 0.6765], ["O", 0.7259, 0.4088, 0.585], ["O", 0.3861, 0.9005, 0.5042], ["Hf", 0.8499, 0.6762, 0.7126], ["O", 0.1097, 0.5011, 0.691], ["O", 0.1595, 0.3544, 0.9178], ["Hf", 0.5689, 0.3234, 0.8414], ["O", 0.0032, 0.067, 0.6245], ["Hf", 0.0573, 0.1086, 0.5664], ["O", 0.704, 0.5671, 0.7359], ["Hf", 0.3096, 0.2585, 0.6789], ["Hf", 0.4473, 0.6538, 0.598], ["Si", 0.2941, 0.8222, 0.913], ["O", 0.6004, 0.4932, 0.8559], ["Hf", 0.6435, 0.1325, 0.9143], ["O", 0.2656, 0.1717, 0.9006], ["Hf", 0.0957, 0.8275, 0.7076], ["O", 0.6109, 0.9435, 0.8338], ["O", 0.1414, 0.1224, 0.9819], ["O", 0.8946, 0.5395, 0.6761], ["Hf", 0.0013, 0.4348, 0.9212], ["O", 0.9282, 0.8148, 0.931], ["O", 0.5168, 0.0448, 0.6866], ["O", 0.972, 0.718, 0.832], ["O", 0.0298, 0.5962, 0.9504]]}, "structure_after_r2scan": {"lattice_angstrom": [[11.81, 0.0, 0.0], [0.0, 11.81, 0.0], [0.0, 0.0, 31.346]], "sites_fractional": [["In", 0.0232, 0.0055, 0.4697], ["In", 0.2306, 0.2453, 0.4816], ["In", 0.9735, 0.468, 0.483], ["In", 0.2782, 0.7895, 0.4628], ["In", 0.5026, 0.0324, 0.491], ["In", 0.7526, 0.2225, 0.4723], ["In", 0.5265, 0.5064, 0.461], ["In", 0.7334, 0.7267, 0.461], ["P", 0.1194, 0.3751, 0.4301], ["P", 0.3753, 0.1348, 0.433], ["P", 0.1313, 0.8849, 0.4177], ["P", 0.3815, 0.63, 0.4239], ["P", 0.6444, 0.3652, 0.422], ["P", 0.8811, 0.112, 0.423], ["P", 0.6109, 0.881, 0.4298], ["P", 0.8834, 0.609, 0.4247], ["In", 0.0012, 0.25, 0.3789], ["In", 0.2618, 0.015, 0.3775], ["In", 0.9989, 0.7468, 0.3781], ["In", 0.2468, 0.4983, 0.38], ["In", 0.4993, 0.2501, 0.3799], ["In", 0.7444, 0.9919, 0.379], ["In", 0.5046, 0.7563, 0.3767], ["In", 0.7551, 0.4997, 0.3753], ["P", 0.125, 0.125, 0.3297], ["P", 0.375, 0.375, 0.3297], ["P", 0.125, 0.625, 0.3297], ["P", 0.375, 0.875, 0.3297], ["P", 0.625, 0.125, 0.3297], ["P", 0.875, 0.375, 0.3297], ["P", 0.625, 0.625, 0.3297], ["P", 0.875, 0.875, 0.3297], ["In", 0.0, 0.0, 0.2826], ["In", 0.25, 0.25, 0.2826], ["In", 0.0, 0.5, 0.2826], ["In", 0.25, 0.75, 0.2826], ["In", 0.5, 0.0, 0.2826], ["In", 0.75, 0.25, 0.2826], ["In", 0.5, 0.5, 0.2826], ["In", 0.75, 0.75, 0.2826], ["P", 0.125, 0.375, 0.2355], ["P", 0.375, 0.125, 0.2355], ["P", 0.125, 0.875, 0.2355], ["P", 0.375, 0.625, 0.2355], ["P", 0.625, 0.375, 0.2355], ["P", 0.875, 0.125, 0.2355], ["P", 0.625, 0.875, 0.2355], ["P", 0.875, 0.625, 0.2355], ["In", 0.0, 0.25, 0.1884], ["In", 0.25, 0.0, 0.1884], ["In", 0.0, 0.75, 0.1884], ["In", 0.25, 0.5, 0.1884], ["In", 0.5, 0.25, 0.1884], ["In", 0.75, 0.0, 0.1884], ["In", 0.5, 0.75, 0.1884], ["In", 0.75, 0.5, 0.1884], ["P", 0.125, 0.125, 0.1413], ["P", 0.375, 0.375, 0.1413], ["P", 0.125, 0.625, 0.1413], ["P", 0.375, 0.875, 0.1413], ["P", 0.625, 0.125, 0.1413], ["P", 0.875, 0.375, 0.1413], ["P", 0.625, 0.625, 0.1413], ["P", 0.875, 0.875, 0.1413], ["In", 0.0013, 0.9933, 0.0937], ["In", 0.2507, 0.2499, 0.0935], ["In", 0.003, 0.5001, 0.0948], ["In", 0.2422, 0.7533, 0.091], ["In", 0.5001, 0.9978, 0.095], ["In", 0.7418, 0.2613, 0.0939], ["In", 0.4983, 0.5069, 0.0929], ["In", 0.7501, 0.7487, 0.0922], ["P", 0.141, 0.3925, 0.0457], ["P", 0.3652, 0.1081, 0.0472], ["P", 0.0939, 0.8508, 0.0416], ["P", 0.3869, 0.645, 0.0406], ["P", 0.617, 0.3857, 0.0421], ["P", 0.868, 0.1269, 0.0507], ["P", 0.6188, 0.8798, 0.043], ["P", 0.862, 0.6037, 0.0494], ["In", 0.0129, 0.2453, 0.0147], ["In", 0.2256, 0.9838, 0.0044], ["In", 0.9382, 0.7146, 0.9873], ["In", 0.2966, 0.4943, 0.9957], ["In", 0.486, 0.2449, 0.0051], ["In", 0.7212, 0.0349, 0.0028], ["In", 0.4806, 0.7923, 0.9869], ["In", 0.7225, 0.521, 0.9882], ["O", 0.4533, 0.2377, 0.9024], ["Hf", 0.8697, 0.9692, 0.8935], ["O", 0.5448, 0.0478, 0.768], ["O", 0.462, 0.0387, 0.5626], ["O", 0.3309, 0.1224, 0.8192], ["O", 0.5836, 0.2151, 0.7165], ["Hf", 0.7193, 0.7201, 0.9103], ["Hf", 0.6344, 0.5974, 0.7989], ["O", 0.763, 0.0872, 0.8661], ["O", 0.6668, 0.724, 0.671], ["O", 0.1792, 0.9836, 0.5828], ["O", 0.2334, 0.3505, 0.7967], ["O", 0.9632, 0.2795, 0.6808], ["O", 0.1537, 0.6876, 0.6772], ["O", 0.8645, 0.1656, 0.7938], ["Hf", 0.0936, 0.1758, 0.925], ["Hf", 0.7894, 0.0639, 0.6227], ["O", 0.4763, 0.3977, 0.5809], ["Hf", 0.3498, 0.9095, 0.5675], ["O", 0.8021, 0.8289, 0.8648], ["O", 0.3656, 0.1643, 0.7313], ["O", 0.5724, 0.802, 0.9313], ["O", 0.0497, 0.2678, 0.5682], ["O", 0.1883, 0.1444, 0.6407], ["Hf", 0.6185, 0.3612, 0.7408], ["Hf", 0.3143, 0.3427, 0.9132], ["O", 0.6618, 0.3, 0.8911], ["Si", 0.976, 0.0796, 0.7919], ["Hf", 0.5394, 0.6113, 0.7019], ["O", 0.3428, 0.9765, 0.6311], ["O", 0.3107, 0.3989, 0.7154], ["O", 0.2057, 0.5894, 0.7871], ["O", 0.2018, 0.8097, 0.7518], ["O", 0.8827, 0.3124, 0.5038], ["Hf", 0.0186, 0.6051, 0.6399], ["O", 0.2904, 0.749, 0.5749], ["O", 0.3107, 0.8545, 0.9621], ["Hf", 0.3799, 0.0894, 0.8755], ["O", 0.1479, 0.7316, 0.4994], ["O", 0.5044, 0.7466, 0.7413], ["O", 0.1221, 0.1209, 0.5054], ["Hf", 0.5052, 0.0681, 0.6275], ["Hf", 0.0005, 0.6935, 0.8886], ["O", 0.1374, 0.9479, 0.6718], ["O", 0.0118, 0.0478, 0.9038], ["O", 0.44, 0.3884, 0.4958], ["O", 0.4104, 0.604, 0.8169], ["O", 0.8563, 0.1707, 0.5758], ["Hf", 0.1655, 0.6451, 0.5503], ["O", 0.6379, 0.962, 0.6284], ["O", 0.4111, 0.6011, 0.6512], ["O", 0.8102, 0.9002, 0.5977], ["Hf", 0.4554, 0.5713, 0.8808], ["O", 0.7835, 0.6982, 0.5806], ["O", 0.6759, 0.2767, 0.8009], ["Hf", 0.3485, 0.4604, 0.777], ["Si", 0.3867, 0.4104, 0.5418], ["O", 0.1544, 0.2025, 0.7191], ["O", 0.6203, 0.5572, 0.9236], ["Hf", 0.7163, 0.5573, 0.5566], ["Si", 0.2085, 0.0098, 0.6336], ["O", 0.9458, 0.7461, 0.6657], ["Hf", 0.1461, 0.3966, 0.5862], ["O", 0.9865, 0.448, 0.6055], ["O", 0.0256, 0.7018, 0.5807], ["Hf", 0.3342, 0.7237, 0.7735], ["Hf", 0.4993, 0.8533, 0.8721], ["O", 0.8334, 0.6085, 0.8876], ["O", 0.1812, 0.5622, 0.6118], ["O", 0.9925, 0.4003, 0.7779], ["O", 0.4699, 0.3299, 0.7838], ["O", 0.7103, 0.7503, 0.7858], ["O", 0.6454, 0.1798, 0.6208], ["O", 0.5533, 0.1396, 0.8463], ["O", 0.3536, 0.6021, 0.7275], ["O", 0.152, 0.7729, 0.9028], ["Hf", 0.8818, 0.3424, 0.5684], ["O", 0.6432, 0.1222, 0.5032], ["Hf", 0.9442, 0.4221, 0.7117], ["O", 0.3507, 0.3308, 0.9772], ["O", 0.9255, 0.8071, 0.7419], ["O", 0.8647, 0.5053, 0.5356], ["O", 0.0473, 0.5366, 0.864], ["O", 0.756, 0.6924, 0.972], ["Hf", 0.5821, 0.8771, 0.7755], ["O", 0.0845, 0.1465, 0.81], ["O", 0.1109, 0.491, 0.5307], ["O", 0.6118, 0.1556, 0.9736], ["Hf", 0.6629, 0.7953, 0.6136], ["O", 0.493, 0.8112, 0.5899], ["O", 0.3482, 0.512, 0.9309], ["O", 0.5127, 0.0066, 0.9067], ["O", 0.7586, 0.0144, 0.9394], ["O", 0.9403, 0.9741, 0.8242], ["O", 0.6419, 0.5989, 0.5004], ["O", 0.4319, 0.8365, 0.8093], ["O", 0.3856, 0.414, 0.8605], ["O", 0.3761, 0.7245, 0.897], ["Hf", 0.9078, 0.8143, 0.5576], ["O", 0.8202, 0.4391, 0.9431], ["O", 0.8867, 0.3691, 0.8663], ["O", 0.5265, 0.5091, 0.7574], ["Hf", 0.8474, 0.3405, 0.8024], ["Hf", 0.2528, 0.5327, 0.6765], ["Hf", 0.0049, 0.1198, 0.6856], ["Hf", 0.5762, 0.3343, 0.6261], ["O", 0.8364, 0.0858, 0.6804], ["O", 0.9716, 0.9657, 0.5327], ["Hf", 0.0455, 0.5636, 0.7991], ["O", 0.345, 0.5448, 0.5473], ["O", 0.9416, 0.5915, 0.7475], ["O", 0.3219, 0.9231, 0.8824], ["O", 0.7652, 0.496, 0.815], ["O", 0.8448, 0.7899, 0.5031], ["Hf", 0.8575, 0.8356, 0.7996], ["O", 0.5895, 0.6963, 0.8587], ["Hf", 0.2242, 0.1962, 0.7788], ["O", 0.0001, 0.0359, 0.7438], ["O", 0.5903, 0.6208, 0.5942], ["O", 0.7466, 0.959, 0.7742], ["O", 0.4382, 0.2268, 0.6441], ["Hf", 0.6916, 0.0957, 0.8076], ["Si", 0.4938, 0.1137, 0.7264], ["O", 0.7909, 0.3686, 0.7396], ["Hf", 0.7347, 0.4558, 0.8854], ["O", 0.2757, 0.326, 0.5441], ["O", 0.9765, 0.2818, 0.9516], ["O", 0.2498, 0.3781, 0.6378], ["O", 0.5821, 0.4322, 0.6791], ["O", 0.7191, 0.3996, 0.5889], ["O", 0.3697, 0.8995, 0.5032], ["Hf", 0.8315, 0.6771, 0.7096], ["O", 0.0888, 0.4886, 0.6871], ["O", 0.1426, 0.3515, 0.9104], ["Hf", 0.5268, 0.3106, 0.8437], ["O", 0.9836, 0.0527, 0.6243], ["Hf", 0.0332, 0.0978, 0.5665], ["O", 0.6942, 0.5876, 0.734], ["Hf", 0.2857, 0.2522, 0.6797], ["Hf", 0.4261, 0.6476, 0.5921], ["Si", 0.2778, 0.8162, 0.9117], ["O", 0.5833, 0.4789, 0.8482], ["Hf", 0.6349, 0.1306, 0.9088], ["O", 0.2564, 0.164, 0.9089], ["Hf", 0.0818, 0.8164, 0.7075], ["O", 0.611, 0.9304, 0.8353], ["O", 0.1248, 0.1214, 0.9839], ["O", 0.8721, 0.5414, 0.6718], ["Hf", 0.9844, 0.4345, 0.9154], ["O", 0.9189, 0.812, 0.9302], ["O", 0.4959, 0.0216, 0.6892], ["O", 0.9836, 0.7177, 0.8237], ["O", 0.014, 0.59, 0.9445]]}, "definitions": "The barrier for holes is the channel's valence edge less the insulator's, and that for electrons is the insulator's conduction edge less the channel's. By our own rule, the glass's valence edge passes over one filled level for every 20 anions, which in oxides usually puts it 0.2 to 0.7 eV under the highest, and with nitrogen can put it further. Its conduction edge passes over up to as many empty levels that are spread over fewer than ten atoms.", "run_times": ["r²SCAN and HSE06 on the channel's crystal in our DFT code (8 atoms): 28 s on 16 vCPUs (AMD EPYC).", "melt, quench and vibrations of the glass with PET-MAD, 6 runs (99 atoms): 1,576 to 2,757 s each on 4 vCPUs (AMD EPYC).", "r²SCAN relaxation of the glass in our DFT code, 6 runs (99 atoms): 158 to 299 s each on 16 vCPUs (AMD EPYC, Intel Xeon).", "levels of the glass in our DFT code, once with HSE06 and twice with dielectric-dependent PBE0, 6 runs (99 atoms): 419 to 753 s each on 16 vCPUs (AMD EPYC, Intel Xeon).", "melt and quench of the insulator on the channel with PET-MAD, 10 runs (241 atoms): 789 to 1,068 s each on 16 vCPUs (AMD EPYC, Intel Xeon).", "r²SCAN relaxation of the stack in our DFT code, 10 runs (241 atoms): 368 to 852 s each on 16 vCPUs (AMD EPYC, Intel Xeon)."]}